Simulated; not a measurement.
{"formula": "HfS2", "space_group": "P-3m1", "property": "point defect", "of": {"defect": "Sc on Hf's site"}, "method": {"name": "HSE06 supercell at one k-point, with the atoms relaxed from where r²SCAN+rVV10 left them after a search in PBEsol, and corrected for its size, with r²SCAN+rVV10's changes of energy in a larger supercell of 108 atoms", "program": "VASP 6.6.1, with our DFT code for the band gap and the permittivities, and pydefect 0.10.1 for the correction", "known_error": "Only two deep acceptors' levels were checked, which were 0.06 and 0.13 eV deeper than measured; those tests had no larger supercell and no relaxation in the hybrid."}, "notes": ["Charges from +1 to −1 were calculated, in a supercell of 54 atoms whose images lie 10.9 Å apart. There, at one mean-value k-point, away from Γ, VASP relaxed nine defect structures with PBEsol, and then, with r²SCAN+rVV10, the best at each charge that the defect held. A relaxation stops, often at its first step in the second functional, once it is predicted to gain under 4 meV more in the first or 8 meV in the second, and that gain is counted. One that runs out of steps may have up to 50 meV left. The size correction (after Kumagai and Oba) uses a static permittivity of 5 to 36 by axis.", "Where Sc has a partly filled d or f shell, its levels are less sure, since its starting structures and spins are r²SCAN's, and a hybrid too can misplace such a shell.", "Only the nearest neighbours are listed, so longer bonds may be left out.", "A shallow level's depth isn't the hybrid's own, since the model takes its mass and permittivity from the study in r²SCAN.", "The remaining notes are on the crystal's structure and ground state.", "The gap in r²SCAN+rVV10 is typically 20 to 30% too narrow, by our tests."], "caution": "Some of these results are doubtful; see the notes after them.", "structure": {"cell": {"a": 3.63, "c": 5.88}, "sites": [["Hf", "1a", 0, 0, 0], ["S", "2d", "1/3", "2/3", 0.2445]], "relaxed_in": "r²SCAN+rVV10", "starting_structure": "a calculated one from the Materials Project"}, "values": {"host_band_gap_eV": 1.88, "stable_charges": [0, -1], "transition_levels": [{"charges": "0/-1", "above_valence_band_eV": 0.03, "below_conduction_band_eV": 1.85, "kind": "shallow acceptor"}]}, "ground_state": {"method": "r²SCAN+rVV10", "program": "our DFT code", "energy_above_hull_meV_per_atom": 0, "magnetic_order": "none"}, "notes_on_the_results": {"notes": ["VASP then relaxed the perfect cell and three of the defect's structures in HSE06, on the same lattice but without dispersion forces. The perfect cell's atoms moved by up to 0.01 Å, which gained 0.01 eV, and the defect's structures were given the same moves beforehand. The valence-band top is the perfect cell's highest level, moved by r²SCAN's step from its k-point to the true top. The gap of 1.88 eV is HSE06's by our DFT code on r²SCAN's structure, plus the 0.02 eV by which relaxing widened it at the cell's k-point. These values leave out spin–orbit coupling, which hardly changes the ground state's gap.", "With r²SCAN+rVV10, VASP also relaxed the states that are stable or nearly so in a larger supercell, of 108 atoms whose images lie 13.9 Å apart, and corrected them likewise. That changed their energies by −0.07 eV at −1. HSE06 wasn't run in that cell, and its energies at those charges are given the same changes.", "As the Fermi level rises through the gap, the defect's charge goes from 0 to −1. (0/−1) is shallow: no deeper state of its hole was found, and a hydrogen-like model with a calculated band mass of 0.79 free-electron masses binds it by roughly 0.03 eV. No positive state was found to be stable in the gap (though the crossing (+1/−1) lies only 0.15 eV inside the valence band).", "Counting from the valence-band top, the study from r²SCAN+rVV10's energies, in HSE06's gap of 1.86 eV on r²SCAN's structure, has (0/−1) shallow, about 0.03 eV from the valence-band top by a hydrogen-like model.", "At a charge of −1, it has 6 S at 2.57 Å, where Hf had 6 S at 2.54 Å.", "At a charge of +1 it can rearrange, but the best such structure that was found misses being stable by 0.32 eV where it comes nearest: it has 6 S at 2.43 to 2.61 Å, where Hf had 6 S at 2.54 Å, and lies 0.4 Å off the site.", "In HSE06 some of the charge is in a band at a charge of 0, so that state is left out.", "The defect's own relaxation in HSE06 gained 0.01 eV at +1 and 0.00 eV at −1.", "These further numbers aren't settled. A state at a charge of 0 isn't counted, since some of the charge is in a band. If it is counted, then by HSE06's own states, at +1, 0 and −1, (0/−1) lies 0.02 eV inside the valence band. The energy of so spread a hole depends on the cell. At its one k-point, the perfect crystal's highest filled level lies 0.20 eV below the valence-band top, and the hole gains up to 0.11 eV by exchange with itself.", "The remaining notes are on the crystal's structure and ground state.", "Only estimates put some other structures of this formula higher, so one may still be lower. They rest on stored DFT results in our DFT code's r²SCAN, shifted by a fit to the scale of our DFT code's r²SCAN+rVV10. Only the shift depends on structures that a learned potential relaxed."]}, "run_times": {"this_property": ["Our DFT code, r²SCAN single point, 2 runs (3 atoms): 3 s (196 k-points) and 5 s (700 k-points) on 4 vCPUs (AMD EPYC).", "Our DFT code, r²SCAN single point with band energies, 3 runs (3 atoms): from 4 s (320 k-points, bands at 4 k-points) to 6 s (196 k-points, bands at 119 k-points) on 4 vCPUs (AMD EPYC), summing to 15 s.", "Our DFT code, HSE06 single point with band energies (3 atoms, 288 k-points, bands at 4 k-points): 27 s on 16 vCPUs (AMD EPYC).", "Our DFT code, r²SCAN DFPT Γ-point phonons, permittivity and Born charges with their ground state (3 atoms, 288 k-points, 288-point k-mesh for the density and further k-points of its own for the field's response): 22 s on 4 vCPUs (AMD EPYC).", "pydefect, finite-size charge corrections, 15 runs: 2 to 4 s each on 4 vCPUs (AMD EPYC), summing to 44 s.", "Its runs, timed or not, include those on the perfect crystal, and the semilocal search for the defect's structures."]}}